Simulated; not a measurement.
{"formula": "Pd2RuTe2", "space_group": "Ibam", "property": "optical response and colour of a metal", "method": {"name": "r²SCAN", "program": "dft", "known_error": "In our tests on 21 metals, its reflectance near 633 nm missed the measured one by 4 percentage points in the median, but by 19 to 28 in copper, TiN and AuAl₂, and in an earlier test by 38 in VN."}, "notes": ["The spectrum is that of independent particles, without local fields or spin–orbit coupling. The free electrons' damping isn't calculated, but taken as 0.1 eV. The transitions between bands are smeared by 0.1 eV, and their lifetimes, which would smooth peaks and dips, are left out.", "A reflectance is a flat surface's at normal incidence, and the colour is that of its mirror reflection in daylight. They and ε are means over polarisations. The film is free-standing and has that mean ε, and the sunlight is AM1.5G. The sphere is far smaller than the wavelength, and a value for a range is a mean over photon energy.", "The lowest plasmon is taken as the first energy at which ε₁ rises through zero with an ε₂ under 2, or under 5 if that zero is sharp. The strongest peak of energy loss can lie far higher. Over 8 eV ε₁ often grazes zero, so the plasmon can be many eV wide, and another zero could have counted. Its energy hasn't been tested against measurement."], "structure": {"cell": {"a": 6.346, "b": 11.032, "c": 5.571}, "sites": [["Pd", "8j", 0.1323, 0.394, 0], ["Ru", "4a", 0, 0, 0.25], ["Te", "8j", 0.2239, 0.1471, 0]], "relaxed_in": "r²SCAN", "starting_structure": "a calculated one from the Alexandria database"}, "values": {"unscreened_plasma_energy_of_free_electrons_eV": 2.66, "least_unscreened_plasma_energy_over_polarisations_eV": 2.46, "polarisation_of_plasmon_and_onset": "along b", "lowest_plasmon_eV": 16.94, "interband_onset_eV": null, "reflectance_percent": {"450 nm": 54, "550 nm": 55, "633 nm": 56, "650 nm": 55}, "permittivity_at_633_nm": {"ε1": 5.5, "ε2": 26}, "interband_ε2": {"0.5 eV": 55, "0.75 eV": 40, "1 eV": 27, "1.25 eV": 20, "1.5 eV": 23, "2 eV": 26, "3 eV": 13, "5 eV": 6.7}, "colour_CIELAB": {"L*": 79, "a*": 0, "b*": 2, "C*": 2}, "sunlight_absorbed_by_an_opaque_piece_percent": 45, "daylight_through_a_10_nm_film_percent": 20, "width_of_hyperbolic_range_eV": 0.0, "absorption_of_a_small_sphere_in_water_um2_per_um3": {"400 to 700 nm": 14, "700 to 1350 nm": 5.0}, "mean_interband_ε2_from_800_to_2500_nm": 31}, "ground_state": {"method": "r²SCAN", "program": "dft", "energy_above_hull_meV_per_atom": 84, "magnetic_order": "none"}, "notes_on_the_results": {"notes": ["The free electrons' plasma energy is 2.66 eV (2.5 along a, 3.0 along b and 2.5 along c). The plasmon is given for light polarised along b, where the crystal conducts best. That polarisation's ε₁ first rises through zero at 0.47 eV, but with an ε₂ of 76 that is too damped to count as a plasmon. The lowest zero that is sharp, or has little loss, is the plasmon at 16.94 eV.", "For light polarised along b, the ε₂ of the transitions between bands is already over 1 at 0.3 eV, the lowest energy that is looked at, so no onset is given. A clear window, in which it stays under 1 just above the plasmon, is looked for only where the plasmon lies under 5 eV.", "The absorption of a small sphere of it in water has no strong, clear peak between 0.5 and 5 eV, but rises to 56 μm² per μm³ by 5 eV. The sphere's plasmon needs ε₁ near −3.5 and a small ε₂.", "From 6.94 eV to 8 eV, the highest that is looked at, ε₁ is negative for one polarisation and positive for another, and that is the widest of several such stretches. But to count as hyperbolic it has to be larger in size than ε₂ in both, and no such range is 0.05 eV wide. Within that stretch it comes nearest at 7.32 eV, where ε is −0.34 + 5.0i along a, −1.5 + 4.9i along b and 0.31 + 4.8i along c."]}, "run_times": {"this_property": ["r²SCAN single point with independent-particle optics (10 atoms, 300 k-points, 150-point k-mesh for the optics, 173 bands, k·p interpolation between the k-points): 1.7 min on 4 vCPUs (AMD EPYC)."]}}